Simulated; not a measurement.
{"formula": "MgAg4Au2", "space_group": "P1", "property": "electric field gradients and quadrupole couplings", "method": {"name": "r²SCAN", "program": "dft", "known_error": "These runs use's own PAW data, which differ from the ground state's."}, "notes": ["The gradients are for atoms at rest. Vzz is the tensor's principal value of largest size. A coupling is the size of eQVzz/h, for the isotope's tabulated quadrupole moment Q (Stone, IAEA, INDC(NDS)-0833, 2021). A site's number counts its element's sites in the structure's order.", "Spin–orbit coupling is left out, which can move the gradients at and beside Au. In our tests it moved some heavy elements' by next to nothing, and Bi's in Bi₂Se₃ by over half."], "caution": "Some of these results are doubtful; see the notes after them.", "structure": {"cell": {"a": 5.813, "b": 6.49, "c": 7.695, "alpha": 104.69, "beta": 112.15, "gamma": 102.88}, "sites": [["Mg", "1a", 0, 0, 0], ["Mg", "1a", 0.215, 0.7235, 0.5743], ["Ag", "1a", 0.1374, 0.1519, 0.7098], ["Ag", "1a", 0.2747, 0.2905, 0.4221], ["Ag", "1a", 0.501, 0.0134, 0.999], ["Ag", "1a", 0.6406, 0.1553, 0.7122], ["Ag", "1a", 0.7106, 0.7238, 0.5685], ["Ag", "1a", 0.777, 0.2944, 0.4241], ["Ag", "1a", 0.8455, 0.8649, 0.2864], ["Ag", "1a", 0.9169, 0.4351, 0.139], ["Au", "1a", 0.0684, 0.5893, 0.8509], ["Au", "1a", 0.345, 0.8612, 0.2892], ["Au", "1a", 0.4103, 0.4275, 0.1344], ["Au", "1a", 0.5664, 0.588, 0.8515]], "relaxed_in": "r²SCAN", "starting_structure": "a calculated one from the Alexandria database"}, "values": {"sites": {"Mg1": {"Vzz_1e21_V_per_m2": -0.4, "asymmetry": 0.73, "isotope": "25Mg", "quadrupole_coupling_size_MHz": 1.94, "highest_NQR_line_MHz": 0.536}, "Mg2": {"Vzz_1e21_V_per_m2": -0.54, "asymmetry": 0.58, "isotope": "25Mg", "quadrupole_coupling_size_MHz": 2.62, "highest_NQR_line_MHz": 0.742}, "Ag1": {"Vzz_1e21_V_per_m2": -2.72, "asymmetry": 0.28}, "Ag2": {"Vzz_1e21_V_per_m2": -1.65, "asymmetry": 0.55}, "Ag3": {"Vzz_1e21_V_per_m2": -4.35, "asymmetry": 0.42}, "Ag4": {"Vzz_1e21_V_per_m2": -2.5, "asymmetry": 0.45}, "Ag5": {"Vzz_1e21_V_per_m2": -4.62, "asymmetry": 0.48}, "Ag6": {"Vzz_1e21_V_per_m2": -1.89, "asymmetry": 0.93}, "Ag7": {"Vzz_1e21_V_per_m2": 2.63, "asymmetry": 0.5}, "Ag8": {"Vzz_1e21_V_per_m2": -3.47, "asymmetry": 0.86}, "Au1": {"Vzz_1e21_V_per_m2": -7.81, "asymmetry": 0.37, "Vzz_axis": "at 73° to its shortest bond (to Mg)", "isotope": "197Au", "quadrupole_coupling_size_MHz": 103, "highest_NQR_line_MHz": 52.8}, "Au2": {"Vzz_1e21_V_per_m2": 6.18, "asymmetry": 0.43, "Vzz_axis": "at 13° to its shortest bond (to Mg)", "isotope": "197Au", "quadrupole_coupling_size_MHz": 81.8, "highest_NQR_line_MHz": 42.1}, "Au3": {"Vzz_1e21_V_per_m2": 5.62, "asymmetry": 0.38, "Vzz_axis": "along its bonds to Ag and Mg", "isotope": "197Au", "quadrupole_coupling_size_MHz": 74.3, "highest_NQR_line_MHz": 38.1}, "Au4": {"Vzz_1e21_V_per_m2": -7.43, "asymmetry": 0.34, "Vzz_axis": "at 76° to its shortest bond (to Mg)", "isotope": "197Au", "quadrupole_coupling_size_MHz": 98.3, "highest_NQR_line_MHz": 50.1}}}, "ground_state": {"method": "r²SCAN", "program": "dft", "energy_above_hull_meV_per_atom": 45, "magnetic_order": "none"}, "notes_on_the_results": {"notes": ["At Au1, a coarser mesh of k-points changes the gradient by 7%.", "At Au2, a coarser mesh of k-points changes the gradient by 9%.", "At Au3, a coarser mesh of k-points changes the gradient by 6%.", "By Löwdin's projections in the DFT code, Au1's d orbitals hold 9.80 electrons, and dxy + dx²−y² − (dxz + dyz)/2 − dz² is +0.01, with z along the axis of Vzz; Au2's d orbitals hold 9.81 electrons, and dxy + dx²−y² − (dxz + dyz)/2 − dz² is 0.00, with z along the axis of Vzz; Au4's d orbitals hold 9.80 electrons, and dxy + dx²−y² − (dxz + dyz)/2 − dz² is +0.01, with z along the axis of Vzz. These counts move charge from anions to cations, so they compare only between sites with like neighbours, and to about 0.03 electron. A positive imbalance makes Vzz more positive, but uneven p orbitals, which aren't counted, often outweigh it.", "The gradient at Au1, Au2, Au3 and Au4 is less sure than the known error says. Those of linear gold(I) were 11 to 38% too small, and those of square-planar gold(III) up to 1.9 mm/s off, most of all where the measured one is near zero.", "At Mg1, Mg2, Ag1, Ag2, Ag3, Ag4, Ag5, Ag6, Ag7 and Ag8, a coarser mesh of k-points may change the gradient by up to a quarter, or by 0.04 × 10²¹ V/m² where it is small.", "Where the asymmetry is near 1, Vzz's sign and axis say little."]}, "run_times": {"this_property": ["r²SCAN single point with electric field gradients (14 atoms, 880 k-points): 5.9 min on 16 vCPUs (Intel Xeon).", "r²SCAN single point with electric field gradients on a coarser k-mesh as a check (14 atoms, 420 k-points): 1.8 min on 16 vCPUs (Intel Xeon).", "r²SCAN single point (14 atoms, 420 k-points): 2.6 min on 16 vCPUs (Intel Xeon).", "Together these used 2.8 vCPU-hours."]}}